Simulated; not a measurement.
{"formula": "LiMg2RuH7", "space_group": "P6_3/mmc", "property": "point defect", "of": {"defect": "Ru vacancy"}, "method": {"name": "HSE06 supercell at one k-point, with the atoms held where r²SCAN left them after a search in PBEsol, and corrected for its size", "program": "VASP 6.6.1, with our DFT code for the band gap and the permittivities, and pydefect 0.10.1 for the correction"}, "notes": ["Charges from +2 to −2 were calculated, in a supercell of 88 atoms whose images lie 9.4 Å apart. There, at one mean-value k-point, away from Γ, VASP relaxed 27 defect structures with PBEsol, and then, with r²SCAN, the best at each charge that the defect held. A relaxation stops, often at its first step in the second functional, once it is predicted to gain under 4 meV more in the first or 8 meV in the second, and that gain is counted. One that runs out of steps may have up to 50 meV left. The size correction (after Kumagai and Oba) uses a static permittivity of 6 to 22 by axis.", "At a charge of 0 or above, the vacancy's holes can bond the anions around it in many ways. So further starting structures brought those anions together, or moved one towards the empty site. The most promising new structures, if any, were also relaxed in r²SCAN, and count where it finds them clearly lower. A still lower one isn't ruled out.", "Only the nearest neighbours are listed, so longer bonds may be left out.", "In such a compound of Ru, HSE06's gap may be too wide as well as too narrow, and the levels' depths err with it.", "The remaining notes are on the crystal's structure and ground state.", "The gap in r²SCAN is typically 20 to 30% too narrow, by our tests."], "caution": "Some of these results are doubtful; see the notes after them.", "values": {"host_band_gap_eV": 4.54, "stable_charges": [2, 0, -2], "further_charges_may_be_stable": true, "transition_levels": [{"charges": "+2/0", "above_valence_band_eV": 2.76, "below_conduction_band_eV": 1.78}, {"charges": "0/-2", "above_valence_band_eV": 3.56, "below_conduction_band_eV": 0.99}]}, "structure": {"cell": {"a": 4.676, "c": 10.605}, "sites": [["Li", "2b", 0, 0, 0.25], ["Mg", "4f", "1/3", "2/3", 0.0755], ["Ru", "2a", 0, 0, 0], ["H", "2c", "1/3", "2/3", 0.25], ["H", "12k", 0.1658, 0.3316, 0.5951]], "relaxed_in": "r²SCAN", "starting_structure": "a measured one, of the deuterated compound, from the Crystallography Open Database"}, "ground_state": {"method": "r²SCAN", "program": "our DFT code", "energy_above_hull_meV_per_atom": 0, "magnetic_order": "none"}, "notes_on_the_results": {"notes": ["VASP then ran HSE06 on five of the defect's structures and on the perfect cell, with the atoms held. Those are the states that were stable in r²SCAN or might become so, and the hybrid hasn't tested any other charge. The valence-band top is the perfect cell's highest level, moved by r²SCAN's step from its k-point to the true top, and the gap of 4.5 eV is HSE06's by our DFT code.", "As the Fermi level rises through the gap, the defect's charge goes from +2 to 0, then −2. (+2/0) lies 2.76 eV above the valence-band top and 1.78 eV below the conduction-band bottom. It takes more than one electron at once (negative U), and there the charge +1 lies 1.09 eV higher. (0/−2) lies 3.56 eV above the valence-band top and 0.99 eV below the conduction-band bottom. It takes more than one electron at once (negative U), and there the charge −1 lies 1.72 eV higher.", "Counting from the valence-band top, the study from r²SCAN's energies, in the same gap, has (+2/0) at 2.81 eV; (0/−2) at 3.53 eV.", "At a charge of −2, its 6 nearest H (at first 1.68 Å away) move about 0.1 Å outwards. At a charge of 0, one H atom nearby moves 1.6 Å, and then has 1 H at 0.78 Å, while 2 other H atoms move 1.3 Å. At a charge of +2, one H atom nearby moves 3.0 Å away from the site, and then has 1 Ru at 1.61 Å and 3 H at 1.67 to 1.82 Å, while 3 other H atoms move 1.6 to 2.4 Å, and two H have formed a bond of 0.78 Å.", "The study in r²SCAN has these doubts, which the hybrid hasn't tested. With the Fermi level at the valence-band top, Mg on Ru's site and a distant vacancy of Mg together cost 0.8 eV less, so there this vacancy may turn into such a pair."], "on_the_method": {"known_error": "This sort of defect wasn't checked systematically, but donors' levels deeper than 0.1 eV were 0.3 eV from measured ones on average, and anion vacancies' 0.5 eV."}}, "run_times": {"this_property": ["Our DFT code, r²SCAN single point (22 atoms, 75 k-points): 7 s on 4 vCPUs (Intel Xeon).", "Our DFT code, HSE06 single point with band energies (22 atoms, 32 k-points, bands at 1 k-point): 15 s on 16 vCPUs (Intel Xeon).", "Our DFT code, r²SCAN single point with band energies (22 atoms, 108 k-points, bands at 4 k-points): 9 s on 4 vCPUs (Intel Xeon).", "Our DFT code, r²SCAN DFPT Γ-point phonons, permittivity and Born charges with their ground state (22 atoms, 75 k-points, further k-points of its own for the field's response): 27 s on 16 vCPUs (AMD EPYC).", "pydefect, finite-size charge corrections, 30 runs: 2 to 4 s each on 4 vCPUs, summing to 86 s.", "Its runs, timed or not, include those on the perfect crystal, and the semilocal search for the defect's structures."]}}